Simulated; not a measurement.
{"formula": "Ag2Ga2TeS3", "space_group": "C2", "property": "point defect", "of": {"defect": "Ag vacancy"}, "method": {"name": "DD-RSH-CAM supercell at one k-point, with the atoms held where r²SCAN left them after a search in PBEsol, and corrected for its size", "program": "VASP 6.6.1, with our DFT code for the band gap and the permittivities, and pydefect 0.10.1 for the correction"}, "notes": ["Charges from +1 to −1 were calculated, in a supercell of 48 atoms whose images lie 10.7 Å apart. There, at one mean-value k-point, away from Γ, VASP relaxed six defect structures with PBEsol, and then, with r²SCAN, the best at each charge that the defect held. A relaxation stops, often at its first step in the second functional, once it is predicted to gain under 4 meV more in the first or 8 meV in the second, and that gain is counted. One that runs out of steps may have up to 50 meV left. The size correction (after Kumagai and Oba) uses a static permittivity of 9.7 to 10.4 by axis.", "The remaining notes are on the crystal's structure and ground state.", "r²SCAN puts Cu's and Ag's filled d levels too high, so such a compound's gap is typically 0.6 to 1.1 eV too narrow, and can close."], "structure": {"cell": {"a": 12.124, "b": 5.797, "c": 6.044, "beta": 117.53}, "sites": [["Ag", "4c", 0.143, 0, 0.8735], ["Ga", "4c", 0.1292, 0.4557, 0.3928], ["Te", "2a", 0, 0.703, 0], ["S", "2b", 0, 0.2462, 0.5], ["S", "4c", 0.2492, 0.7123, 0.7033]], "relaxed_in": "r²SCAN", "starting_structure": "a calculated one, made by putting other elements into a structure from the Materials Project or the Crystallography Open Database and relaxing it with the learned potential PET-OMat"}, "values": {"host_band_gap_eV": 2.33, "stable_charges": [0, -1], "further_charges_may_be_stable": true, "transition_levels": [{"charges": "0/-1", "above_valence_band_eV": 0.3, "below_conduction_band_eV": 2.03}]}, "ground_state": {"method": "r²SCAN", "program": "our DFT code", "energy_above_hull_meV_per_atom": 25, "magnetic_order": "none"}, "notes_on_the_results": {"notes": ["VASP then ran DD-RSH-CAM on two of the defect's structures and on the perfect cell, with the atoms held. Those are the states that were stable in r²SCAN or might become so, and the hybrid hasn't tested any other charge. The valence-band top is the perfect cell's highest level, moved by r²SCAN's step from its k-point to the true top, and the gap of 2.3 eV is DD-RSH-CAM's by our DFT code. These values leave out spin–orbit coupling, which narrows the ground state's gap by 0.02 eV. DD-RSH-CAM's share of exact exchange falls from 100% at short range to 14% at long range, which is the inverse of the crystal's electronic permittivity, and is half way between at 0.4 Å.", "As the Fermi level rises through the gap, the defect's charge goes from 0 to −1. (0/−1) lies 0.30 eV above the valence-band top and 2.03 eV below the conduction-band bottom. No positive state was found to be stable in the gap (but no starting structure put a second hole into the first one's distortion).", "Counting from the valence-band top, the study from r²SCAN's energies, in HSE06's gap of 1.9 eV, has (0/−1) at 0.23 eV. That puts (0/−1) 1.68 eV below HSE06's conduction-band bottom. That study's energy at a charge of 0 isn't plain r²SCAN's, whose self-interaction tends to spread a carrier. The trapped hole's energy is taken from its orbital, as calculated in the same structure without that carrier.", "At a charge of −1, its 3 nearest S (at first 2.55 to 2.59 Å away) move about 0.05 Å inwards, and its nearest Te (at first 2.79 Å away) moves about 0.3 Å inwards. At a charge of 0, with one unpaired electron and 58% of the atoms' spin on one Te, its 3 nearest S (at first 2.55 to 2.59 Å away) move about 0.1 Å inwards, and its nearest Te (at first 2.79 Å away) moves about 0.2 Å inwards."], "on_the_method": {"known_error": "This sort of defect wasn't checked systematically, but donors' levels deeper than 0.1 eV were 0.4 eV from measured ones on average, and anion vacancies' 0.2 eV."}}, "run_times": {"this_property": ["Our DFT code, r²SCAN DFPT permittivity and Born charges with their ground state (8 atoms, 120 k-points, 8×8×8 k-mesh for the density and further k-points of its own for the field's response): 1.8 min on 16 vCPUs (AMD EPYC).", "Our DFT code, RPA@r²SCAN dielectric matrix at one q-point with its ground state (8 atoms, 4 k-points, 786 empty bands, 150 eV screening cutoff): 9 s on 16 vCPUs (AMD EPYC).", "Our DFT code, DD-RSH-CAM single point (8 atoms, 75 k-points): 92 s on 16 vCPUs (AMD EPYC).", "Our DFT code, DD-RSH-CAM's screened stand-in single point with band energies (8 atoms, 75 k-points, bands at 3 k-points): 2.9 min on 16 vCPUs (Intel Xeon).", "Our DFT code, r²SCAN single point (8 atoms, 60 k-points): 7 s on 4 vCPUs (Intel Xeon).", "Our DFT code, HSE06 single point with band energies (8 atoms, 75 k-points, bands at 3 k-points): 1.9 min on 16 vCPUs (Intel Xeon).", "Our DFT code, r²SCAN single point with band energies (8 atoms, 5×5×5 k-mesh, bands at 4 k-points): 16 s on 4 vCPUs (Intel Xeon).", "Our DFT code, r²SCAN DFPT Γ-point phonons, permittivity and Born charges with their ground state (8 atoms, 120 k-points, 8×8×8 k-mesh for the density and further k-points of its own for the field's response): 99 s on 16 vCPUs (AMD EPYC).", "pydefect, finite-size charge corrections, 9 runs: 2 to 3 s each on 4 vCPUs, summing to 21 s.", "Its runs, timed or not, include those on the perfect crystal, and the semilocal search for the defect's structures."]}}